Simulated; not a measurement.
{"formula": "As2Te5", "space_group": "C2/m", "property": "lattice thermal conductivity", "of": {"temperature_K": 600}, "method": {"name": "the phonons' Boltzmann equation with three-phonon, four-phonon and isotope scattering but none by electrons, and wave-like tunnelling between branches, on forces from r²SCAN+rVV10", "program": "The DFT code, phono3py 4.13 and FourPhonon 1.3, with our own scripts for the force constants", "known_error": "In our test of r²SCAN+rVV10 near 300 K on 14 crystals of layers or chains, and none of molecules, it was typically a factor of 1.4 from the measured value, and mostly too high. None of those was a metal or a magnet, or held hydrogen."}, "notes": ["The conductivity is a mean over directions, for the perfect lattice as it is at 0 K, whether or not that survives to this temperature.", "The force constants were fitted to the forces in 206 randomly displaced supercells, without the long-range forces of Born charges, which need a gap.", "The strongest bonds set the cubic forces' share, which says little of a loosely held atom.", "The carriers' medians are weighted by the heat that each mode carries, and that of the free path needn't be the product of the other two. These medians follow whichever modes still carry the heat, so more scattering can raise them.", "The carriers' speed along a direction is only its part that way, and the figures that name no direction are of the mean.", "Branches are counted from the lowest at each wavevector.", "The phonons' mesh has 1,710 wavevectors, and a listed mode's share of the heat is that of all its equivalent wavevectors together. The modes nearest Γ also stand for the longer waves that the mesh misses, so their shares, and those of the lowest frequencies, depend on the mesh. The four-phonon rates are sampled at random, so the lifetime and share of a mode that is scattered mostly that way can be far off.", "Tunnelling between branches is in the conductivity, and is left out of the shares of the heat and of the medians.", "The grains' walls are taken to scatter every phonon. The values by axis within one grain have the bulk crystal's tunnelling.", "An element's sites are numbered in the order in which the structure lists them.", "The heat capacity and the diffusivity too are the vibrations' alone.", "The supercells' electrons are smeared by 0.2 eV, which weakens any anomaly that comes from the Fermi surface.", "Wavevectors q are in the reciprocal axes of the conventional cell.", "The values leave out spin–orbit coupling."], "caution": "Some of these results are doubtful; see the notes after them.", "structure": {"cell": {"a": 14.142, "b": 4.037, "c": 8.481, "beta": 115.83}, "sites": [["As", "4i", 0.2816, 0, 0.1531], ["Te", "2a", 0, 0, 0], ["Te", "4i", 0.2174, 0, 0.6366], ["Te", "4i", 0.5132, 0, 0.7489]], "relaxed_in": "r²SCAN+rVV10", "starting_structure": "a calculated one from the Open Quantum Materials Database"}, "values": {"conductivity_W_per_m_K": 0.7, "conductivity_by_axis_W_per_m_K": {"a": 0.41, "b": 1.4, "c": 0.4}, "principal_conductivities_W_per_m_K": [0.26, 0.46, 1.4], "isotopically_pure_conductivity_W_per_m_K": 0.7, "conductivity_in_100_nm_grains_W_per_m_K": 0.63, "conductivity_by_axis_within_one_100_nm_grain_W_per_m_K": {"a": 0.36, "b": 1.2, "c": 0.36}, "frequency_below_which_heat_is_carried_in_100_nm_grains_cm-1": {"50%": 39, "90%": 124}, "percent_of_heat_by_the_lowest_three_branches_in_100_nm_grains": 53, "lattice_thermal_diffusivity_mm2_per_s": 0.53, "isochoric_heat_capacity_MJ_per_m3_K": 1.32, "heat_carriers": {"median_free_path_nm": 3.8, "median_speed_km_per_s": 1.4, "median_lifetime_ps": 3.3, "percent_of_heat_capacity_that_carries_half_the_heat": 3.8}, "heat_carriers_along_the_best_direction": {"median_speed_km_per_s": 1.4, "median_lifetime_ps": 2.8, "percent_of_heat_capacity_that_carries_half_the_heat": 3.8}, "heat_carriers_along_the_worst_direction": {"median_speed_km_per_s": 0.75, "median_lifetime_ps": 4.5, "percent_of_heat_capacity_that_carries_half_the_heat": 0.85}, "frequency_below_which_heat_is_carried_cm-1": {"50%": 35, "90%": 119}, "percent_of_heat_by_frequency_cm-1": {"0 to 20": 24, "20 to 40": 32, "40 to 60": 15, "60 to 80": 12, "80 to 100": 4, "100 to 120": 3, "120 to 140": 3, "140 to 160": 3, "over 160": 4}, "percent_of_heat_by_branch": {"1": 18, "2": 19, "3": 21, "4": 3, "5": 4, "6": 4, "7 to 21": 31}, "modes_that_carry_the_most_heat": [{"branch": 3, "at": "q = (0, 1/19, 0)", "equivalent_wavevectors": 2, "frequency_cm-1": 16, "speed_km_per_s": 3.6, "lifetime_ps": 26, "percent_of_heat": 2.4}, {"branch": 3, "at": "q = (1/5, 1/19, 0)", "equivalent_wavevectors": 4, "frequency_cm-1": 20, "speed_km_per_s": 3.3, "lifetime_ps": 17, "percent_of_heat": 2.3}, {"branch": 3, "at": "q = (1/5, 0, 0)", "equivalent_wavevectors": 2, "frequency_cm-1": 12, "speed_km_per_s": 2.4, "lifetime_ps": 28, "percent_of_heat": 1.2}, {"branch": 3, "at": "q = (0, 1/19, 1/9)", "equivalent_wavevectors": 4, "frequency_cm-1": 21, "speed_km_per_s": 3.4, "lifetime_ps": 8.4, "percent_of_heat": 1.2}, {"branch": 2, "at": "q = (0, 1/19, 0)", "equivalent_wavevectors": 2, "frequency_cm-1": 11, "speed_km_per_s": 2.4, "lifetime_ps": 27, "percent_of_heat": 1.0}, {"branch": 1, "at": "q = (1/5, 1/19, 0)", "equivalent_wavevectors": 4, "frequency_cm-1": 12, "speed_km_per_s": 2.1, "lifetime_ps": 17, "percent_of_heat": 1.0}, {"branch": 3, "at": "q = (1/5, 1/19, −1/9)", "equivalent_wavevectors": 4, "frequency_cm-1": 24, "speed_km_per_s": 3.2, "lifetime_ps": 7.4, "percent_of_heat": 1.0}, {"branch": 2, "at": "q = (1/5, 0, 0)", "equivalent_wavevectors": 2, "frequency_cm-1": 8, "speed_km_per_s": 1.5, "lifetime_ps": 44, "percent_of_heat": 0.8}], "heat_capacity_weighted_anharmonic_linewidth_percent_of_frequency": 5.9, "cubic_forces_at_classical_thermal_displacements_percent_of_harmonic": 28, "four_phonon_percent_of_heat_carrying_phonons_scattering": 20, "tunnelling_percent_of_conductivity": 15}, "ground_state": {"method": "r²SCAN+rVV10", "program": "dft", "energy_above_hull_meV_per_atom": 46, "magnetic_order": "none"}, "notes_on_the_results": {"notes": ["The direction of the lowest principal value lies 29° from the normal to a and b.", "Across weak bonds the value is the least sure: in three layered crystals, other random supercells moved it by 11 to 24%, and the ratio of the best direction to the worst by up to 37%. The middle principal value, 0.46, may be too high, since 23% of it is tunnelling between modes, which this method overestimates across weakly bound chains or molecules.", "In r²SCAN+rVV10 the crystal has no gap, or one of under 0.1 eV. Heat that electrons carry, which is most of a good metal's, is left out, and so is their scattering of phonons. In our test, InAs, InSb and black phosphorus, whose calculated gaps are under 0.1 eV, came within 13% of their measured conductivities. Cu, TiC and θ-TaN came within 15% of the lattice's part in published calculations that have that scattering, but W was 4 times as high. Al was about 2 to 3.5 times as high as published even without it. TiN, HfN, TaC and NbC, which were checked for their high values, were 4 to 9 times as high as published lattice parts.", "The conductivity would be 30% higher without four-phonon scattering, and 6% lower in the relaxation-time approximation.", "Our own correction for the longest sound waves, which phono3py's mesh samples poorly, gives 6% of the conductivity.", "Tunnelling isn't calculated again for the mean values without four-phonon scattering, with one isotope of each element and in grains, but is held at 0.11 W/(m K).", "By the fitted force constants, the lowest optical mode at Γ is 40 cm⁻¹, moving the atoms mostly along b, with 87% of its kinetic energy on Te (48% on Te1 and 28% on Te2) and 13% on As; and the lowest mode of the waves that double the cell, at q = (1, 0, 1/2), is 22 cm⁻¹, with 97% of its kinetic energy on Te (42% on Te3 and 32% on Te2). Under 40 cm⁻¹ the fit can be off by tens of cm⁻¹, and can hide a weak instability.", "At 600 K its phonons are strongly damped. Heat then also shifts their frequencies, which is left out, and can change the value by a third or more.", "A separate calculation of its harmonic spectrum, by frozen waves, found no imaginary mode at its own wavevectors.", "The remaining notes are on the crystal's structure and ground state.", "The crystal's relaxation moved far from the starting structure.", "The ground state's bands, in r²SCAN+rVV10, touch or overlap only slightly, and that functional can close a real gap."]}, "run_times": {"this_property": ["Drawing of randomly displaced supercells: 1 s on 4 vCPUs (AMD EPYC).", "r²SCAN+rVV10 single point, 210 runs: from 14 s (21 atoms, 24 k-points) to 56 s (35 atoms, 3×3×3 k-mesh) on 16 vCPUs (AMD EPYC), summing to 88 min.", "phono3py and FourPhonon, phonon Boltzmann transport with three-phonon scattering and randomly sampled four-phonon processes, after a fit of force constants to given forces (7 atoms, 1,710 three-phonon q-points): 6.7 min on 16 vCPUs (AMD EPYC).", "Together these used 25 vCPU-hours."]}}